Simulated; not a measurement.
{"formula": "C14H14ClNO4", "space_group": "P-1", "property": "effective masses", "method": {"name": "r²SCAN+rVV10 without spin–orbit coupling or phonons, as the bare bands' conductivity masses, averaged over each edge's carriers at 300 K", "program": "The DFT code and BoltzTraP2 26.3.1"}, "notes": ["A carrier's mass is the harmonic mean over directions.", "The distance to the next band is the least at one k-point, among the states within 0.1 eV of the edge.", "A density-of-states mass gives the effective density of states at 300 K, and can lie under the conductivity mass where a band isn't parabolic.", "Values are capped at 50 mₑ. A heavier mass is only rough, and the interpolation's noise can make it far too light.", "Coordinates of k are in the reciprocal axes of the conventional cell."], "caution": "The crystal's structure or ground state is in some doubt; see the notes after the results.", "structure": {"cell": {"a": 7.342, "b": 9.619, "c": 9.588, "alpha": 76.16, "beta": 73.03, "gamma": 86.48}, "sites": [["C", "2i", 0.0183, 0.3962, 0.2825], ["C", "2i", 0.0741, 0.6317, 0.1194], ["C", "2i", 0.1168, 0.4834, 0.1453], ["C", "2i", 0.1164, 0.5485, 0.6108], ["C", "2i", 0.1453, 0.3986, 0.6497], ["C", "2i", 0.1656, 0.7235, 0.9791], ["C", "2i", 0.1814, 0.9526, 0.8155], ["C", "2i", 0.2168, 0.6452, 0.4667], ["C", "2i", 0.2506, 0.4273, 0.0325], ["C", "2i", 0.2753, 0.0298, 0.3817], ["C", "2i", 0.2776, 0.8886, 0.3395], ["C", "2i", 0.2955, 0.6653, 0.8723], ["C", "2i", 0.3395, 0.5183, 0.898], ["C", "2i", 0.3933, 0.2196, 0.9559], ["H", "2i", 0.0478, 0.283, 0.3055], ["H", "2i", 0.1193, 0.0572, 0.8224], ["H", "2i", 0.1363, 0.9096, 0.7347], ["H", "2i", 0.1316, 0.059, 0.4385], ["H", "2i", 0.1924, 0.8889, 0.2628], ["H", "2i", 0.337, 0.9618, 0.7795], ["H", "2i", 0.3297, 0.115, 0.2817], ["H", "2i", 0.3338, 0.2382, 0.8612], ["H", "2i", 0.3635, 0.0253, 0.4567], ["H", "2i", 0.366, 0.733, 0.7642], ["H", "2i", 0.3897, 0.1052, 0.0069], ["H", "2i", 0.4219, 0.8558, 0.2891], ["H", "2i", 0.4437, 0.4796, 0.8101], ["H", "2i", 0.461, 0.7392, 0.0818], ["O", "2i", 0.1156, 0.863, 0.9621], ["O", "2i", 0.1967, 0.783, 0.4767], ["O", "2i", 0.2768, 0.2843, 0.07], ["O", "2i", 0.3042, 0.6094, 0.3529], ["N", "2i", 0.0559, 0.3136, 0.7753], ["Cl", "2i", 0.3153, 0.3144, 0.5274]], "relaxed_in": "r²SCAN+rVV10", "starting_structure": "a measured one from the Crystallography Open Database"}, "values": {"electron_mass_mₑ": 4.0, "electron_masses_by_direction_mₑ": {"at 2° from c": 1.4, "at 2° from the normal to the bc plane": 33, "normal to the ac plane": "over 50"}, "electron_density_of_states_mass_mₑ": 6.8, "effective_density_of_conduction_states_at_300_K_per_cm3": 4.5e+20, "conduction_bottom_at": "Γ", "distance_to_the_next_conduction_band_eV": 0.28, "hole_mass_mₑ": 17, "hole_masses_by_direction_mₑ": {"at 5° from a": 6.1, "along b": "over 50", "normal to the ab plane": "over 50"}, "hole_density_of_states_mass_mₑ": 11, "effective_density_of_valence_states_at_300_K_per_cm3": 9.2e+20, "valence_top_at": "zone-boundary point k = (0.5, 0, 0.5)", "distance_to_the_next_valence_band_eV": 0.09}, "ground_state": {"method": "r²SCAN+rVV10", "program": "dft", "energy_above_hull_meV_per_atom": 268, "magnetic_order": "none"}, "notes_on_the_results": {"notes": ["Electrons, whose edge lies at Γ: 1.41 mₑ at 2° from c, 32.7 at 2° from the normal to the bc plane and 180 normal to the ac plane, with a harmonic mean of 4.03. Their density-of-states mass, with all bands and valleys, is 6.83 mₑ. At the edge's own wavevector, the next band lies 0.48 eV higher. Among the states within 0.1 eV of the edge, that vertical distance falls to about 0.28 eV.", "Holes, whose edge lies at the zone-boundary point k = (0.5, 0, 0.5): 6.11 mₑ at 5° from a, 63 along b and 560 normal to the ab plane, with a harmonic mean of 16.5. Their density-of-states mass, with all bands and valleys, is 11.0 mₑ. At the edge's own wavevector, the next band lies 0.20 eV lower. Among the states within 0.1 eV of the edge, that vertical distance falls to about 0.09 eV.", "The remaining notes are on the crystal's structure and ground state.", "Its volume ends 5% smaller than in the measured structure from which it began. The calculation leaves out thermal and zero-point expansion.", "In our tests on crystals of molecules, so narrow a gap in r²SCAN+rVV10 was typically 25 to 40% narrower than HSE06's, which may itself be too narrow."], "on_the_method": {"known_error": "We have no test on crystals of molecules or on bands as narrow as its electrons' and holes', whose masses depend strongly on the functional, and whose real carriers often hop as small polarons."}}, "run_times": {"this_property": ["r²SCAN+rVV10 single point with band energies, 5 runs (68 atoms, 18 k-points): from 22 s (bands at 50 k-points) to 48 s (bands at 320 k-points) on 16 vCPUs, summing to 3.0 min.", "BoltzTraP2, band interpolation and Boltzmann transport (68 atoms, 4 bands, 483 irreducible k-points): 4 s on 4 vCPUs (AMD EPYC).", "Together these used 48 vCPU-minutes."]}}